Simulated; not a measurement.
{"formula": "Rb3IrO6", "space_group": "P4/mnc", "property": "Mössbauer parameters", "of": {"nucleus": "193Ir"}, "method": {"name": "r²SCAN", "program": "dft", "known_error": "These runs use the DFT code's usual PAW data, as the ground state did."}, "notes": ["The hyperfine field rests on the calculated magnetic order, leaves out its orbital and dipolar parts, which can be as large, and isn't given as a value. It has hardly been tested at this nucleus, and may be several times off.", "Spin–orbit coupling is left out, which can move the gradients at and beside Ir. In our tests it moved some heavy elements' by next to nothing, and Bi's in Bi₂Se₃ by over half.", "The gradients are those of the magnetic state, whose order, uneven filling of the orbitals or slight distortion can give a site a gradient or an asymmetry that the structure's symmetry forbids.", "The remaining notes are on the crystal's structure and ground state.", "Where the moments lie on non-metals, the gap in r²SCAN can be far narrower than a hybrid functional's.", "r²SCAN can choose the wrong magnetic order, or give one to a crystal that really has none."], "values": {"sites": {"Ir": {"isomer_shift_mm_per_s": 3.02, "quadrupole_splitting_mm_per_s": 0.68, "Vzz_1e21_V_per_m2": 4.4, "asymmetry": 0, "Vzz_axis": "along c (towards a neighbouring O)", "contact_hyperfine_field_T": null}}}, "structure": {"cell": {"a": 6.337, "c": 9.214}, "sites": [["Rb", "2a", 0, 0, 0], ["Rb", "4d", 0, 0.5, 0.25], ["Ir", "2b", 0, 0, 0.5], ["O", "4e", 0, 0, 0.2997], ["O", "8h", 0.2466, 0.3565, 0]], "relaxed_in": "r²SCAN", "starting_structure": "a calculated one from the Alexandria database"}, "ground_state": {"method": "r²SCAN", "program": "dft", "energy_above_hull_meV_per_atom": 90, "magnetic_order": "antiferromagnetic"}, "notes_on_the_results": {"notes": ["The parameters are for atoms at rest. Velocities are for the γ ray of 73 keV. The splitting has the sign of eQVzz, for the ground level's tabulated quadrupole moment Q of +751 mb (Stone, IAEA, INDC(NDS)-0833, 2021).", "At Ir the calculation gives a contact hyperfine field of zero.", "By Löwdin's projections in the DFT code, Ir's d orbitals hold 6.30 electrons, and dxy + dx²−y² − (dxz + dyz)/2 − dz² is +0.05, with z along the axis of Vzz. These counts move charge from anions to cations, so they compare only between sites with like neighbours, and to about 0.03 electron. A positive imbalance makes Vzz more positive, but uneven p orbitals, which aren't counted, often outweigh it.", "The isomer shift is against Ir metal, from the density at the nucleus by a straight line that is fitted to the measured shifts of 7 sites. So few sites make the known error itself unsure, and five of them are complex ions, which we calculated in salts of our own choice."]}, "run_times": {"this_property": ["r²SCAN single point with electric field gradients (20 atoms, 100 k-points, spin-polarised): 3.1 min on 4 vCPUs (Intel Xeon).", "r²SCAN single point (20 atoms, 100 k-points, spin-polarised): 52 s on 16 vCPUs (Intel Xeon).", "Together these used 26 vCPU-minutes."]}}